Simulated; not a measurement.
{"formula": "Ta5Nb4Ir", "space_group": "P4/mmm", "property": "plasma frequency and Fermi velocity", "method": {"name": "r²SCAN", "program": "The DFT code and BoltzTraP2 26.3.1", "known_error": "In our tests on 28 metals, its plasma frequencies missed the measured ones by 13% in the median and were mostly too high, most of all in the magnets Fe and FeSn, at 1.7 and 2.6 times the measured."}, "notes": ["BoltzTraP2 interpolated the bands from 795 irreducible k-points. The sums over the Fermi surface are at 300 K, without spin–orbit coupling. The plasma frequency is Drude's, unscreened. All electrons are taken to have one mean free path λ, which isn't calculated. Correlations that make electrons heavier are left out."], "structure": {"cell": {"a": 3.282, "c": 16.341}, "sites": [["Ta", "1a", 0, 0, 0], ["Ta", "2g", 0, 0, 0.2055], ["Ta", "2g", 0, 0, 0.4052], ["Nb", "2h", 0.5, 0.5, 0.1016], ["Nb", "2h", 0.5, 0.5, 0.3048], ["Ir", "1d", 0.5, 0.5, 0.5]], "relaxed_in": "r²SCAN", "starting_structure": "a calculated one from the Alexandria database"}, "values": {"plasma_frequency_eV": 5.92, "rms_fermi_velocity_1e5_m_per_s": 4.57, "resistivity_times_mean_free_path_1e-16_ohm_m2": 7.06, "lowest_plasma_frequency_eV": 4.09, "highest_plasma_frequency_eV": 6.65, "resistivity_times_mean_free_path_along_best_axis_1e-16_ohm_m2": 5.65, "resistivity_times_mean_free_path_along_worst_axis_1e-16_ohm_m2": 14.1}, "ground_state": {"method": "r²SCAN", "program": "dft", "energy_above_hull_meV_per_atom": 75, "magnetic_order": "none"}, "notes_on_the_results": {"notes": ["The plasma frequency is 6.65 eV in the ab plane and 4.09 along c, with a root mean square of 5.92. On their own k-mesh, these sums have 1.13 states per eV and atom at the Fermi level.", "The resistivity times λ is 5.65 × 10⁻¹⁶ Ω m² in the ab plane and 14.1 along c, with a harmonic mean of 7.06."]}, "run_times": {"this_property": ["r²SCAN single point with band energies (10 atoms, 288 k-points, bands at 56 k-points): 17 s on 4 vCPUs (AMD EPYC).", "r²SCAN single point with band energies, 6 runs (10 atoms, 288 k-points): from 11 s (bands at 128 k-points) to 22 s (bands at 795 k-points) on 16 vCPUs (AMD EPYC), summing to 1.7 min.", "BoltzTraP2, band interpolation and Boltzmann transport, 4 runs (10 atoms, 13 bands): from 5 s (56 irreducible k-points) to 11 s (795 irreducible k-points) on 4 vCPUs (AMD EPYC), summing to 31 s.", "Together these used 30 vCPU-minutes."]}}